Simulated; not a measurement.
{"formula": "Bi6MnTe10", "space_group": "R-3m", "property": "magnetic ground state among collinear orders", "method": {"name": "r²SCAN+rVV10", "program": "dft", "known_error": "On insulators without a U in our tests, it told rightly whether a magnet has a net moment or is an antiferromagnet in 124 of 135, missed measured ordered moments by 0.4 μB on average, and gave an order to 9 of 22 that really have none. Its competing phases and elements may have used one too. Put on one zero, their energies agreed within 0.13 meV per atom in nine of ten, but about one magnetic run in fifty ended in another state."}, "notes": ["The moments are spins alone, and a site's is that within a sphere whose radius is about 0.4 of its atom's shortest bond.", "A label such as Te1 counts that element's sites, in the structure's order.", "The values with spin–orbit coupling rest on a further run, with no atom moved and the spins started along c. All the others leave it out.", "The ground state's band edges weren't searched for again with spin–orbit coupling, so its gap with that may be too wide. The ground state's two gaps alone don't show whether spin–orbit coupling has inverted the bands.", "Without spin–orbit coupling, the gap in r²SCAN+rVV10 of a compound of Pb, Bi or Po can be far wider than the real one, as it is in PbTe and Bi₂Te₃.", "With spin–orbit coupling a gap in r²SCAN+rVV10 is usually too narrow, unless the bands are inverted, so it needn't be nearer the real one than the gap without."], "caution": "Some of these results are doubtful; see the notes after them.", "structure": {"cell": {"a": 4.361, "c": 104.449}, "sites": [["Bi", "6c", 0, 0, 0.2368], ["Bi", "6c", 0, 0, 0.2984], ["Bi", "6c", 0, 0, 0.4692], ["Mn", "3a", 0, 0, 0], ["Te", "6c", 0, 0, 0.0513], ["Te", "6c", 0, 0, 0.1162], ["Te", "6c", 0, 0, 0.181], ["Te", "6c", 0, 0, 0.348], ["Te", "6c", 0, 0, 0.4133]], "relaxed_in": "r²SCAN+rVV10", "starting_structure": "a guess, made by putting other elements into another crystal's structure, and relaxing or resizing it with learned potentials"}, "values": {"magnetic_order": "ferromagnetic", "kind_of_order_is_decided_in_this_method": false, "net_moment_μB_per_formula_unit": 5.0, "magnetisation_T": 0.1, "site_moments_μB": {"Mn": 4.49, "Te1": 0.04}, "with_spin_orbit": {"sizes_of_spin_moments_μB": {"Mn": 4.48}, "net_spin_moment_μB_per_formula_unit": 4.98}, "without_it_on_the_same_k_points": {"sizes_of_spin_moments_μB": {"Mn": 4.49}, "net_spin_moment_μB_per_formula_unit": 5.0}, "list_of_orders": [{"order": "parallel spins", "energy_meV_per_magnetic_atom": 0}, {"order": "spins opposed in none of the Mn–Mn pairs at 4.36 Å and all at 34.91 Å", "energy_meV_per_magnetic_atom": 0.0}, {"order": "spins opposed in 2/3 of the Mn–Mn pairs at 4.36 Å and 1/3 at 34.91 Å", "energy_meV_per_magnetic_atom": 1.7}, {"order": "spins opposed in 2/3 of the Mn–Mn pairs at 4.36 Å and 2/3 at 34.91 Å", "energy_meV_per_magnetic_atom": 1.8}]}, "ground_state": {"method": "r²SCAN+rVV10", "program": "dft", "energy_above_hull_meV_per_atom": 4}, "notes_on_the_results": {"notes": ["By their coarse meshes of k-points, the list's energies can be several meV off.", "The magnetic order is undecided, since the lowest states are too close to rank with confidence. One of them has opposed spins and no net moment, and the values are for another.", "This is the lowest state found from four collinear starts. The list's distances and energies, per Mn, are from rougher runs with fewer k-points, on the structure relaxed from parallel spins. With the full k-points, and relaxed only where that promised a gain, the best other state lies within 0.1 meV per Mn of it."]}}